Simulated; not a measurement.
{"formula": "Ba2GdPuO6", "space_group": "Fm-3m", "property": "electric field gradients and quadrupole couplings", "method": {"name": "r²SCAN+U (U = 1 eV on Pu)", "program": "dft", "known_error": "In our tests on 74 crystals, none a known magnet or with a U, 83 quadrupole couplings lay typically 10% from the measured ones, but small ones can be far off, and in four salts with nearly degenerate d orbitals Fe's Mössbauer splittings were mostly 1.6 to 3 times too large."}, "notes": ["The gradients are for atoms at rest. Vzz is the tensor's principal value of largest size. A coupling is the size of eQVzz/h, for the isotope's tabulated quadrupole moment Q (Stone, IAEA, INDC(NDS)-0833, 2021).", "Spin–orbit coupling is left out, which can move the gradients at and beside Gd and Pu. In our tests it moved some heavy elements' by next to nothing, and Bi's in Bi₂Se₃ by over half.", "The remaining notes are on the crystal's structure and ground state.", "r²SCAN+U can choose the wrong magnetic order, or give one to a crystal that really has none."], "caution": "The crystal's structure or ground state is in some doubt; see the notes after the results.", "structure": {"cell": {"a": 8.763}, "sites": [["Ba", "8c", 0.25, 0.25, 0.25], ["Gd", "4a", 0, 0, 0], ["Pu", "4b", 0.5, 0.5, 0.5], ["O", "24e", 0.2572, 0, 0]], "relaxed_in": "r²SCAN+U (U = 1 eV on Pu)", "starting_structure": "a guess, made by putting other elements into another crystal's structure, and relaxing or resizing it with learned potentials"}, "values": {"sites": {"Ba": {"Vzz_1e21_V_per_m2": 0.006, "asymmetry": 0.0, "isotope": "137Ba", "quadrupole_coupling_size_MHz": 0.036, "highest_NQR_line_MHz": 0.018}, "Gd": {"Vzz_1e21_V_per_m2": 0.0}, "Pu": {"Vzz_1e21_V_per_m2": null}, "O": {"Vzz_1e21_V_per_m2": 0.39, "asymmetry": 0.01, "Vzz_axis": "along ⟨100⟩ (along its bonds to Gd and Pu)", "isotope": "17O", "quadrupole_coupling_size_MHz": 0.243, "highest_NQR_line_MHz": 0.073}}}, "ground_state": {"method": "r²SCAN+U", "program": "dft", "energy_above_hull_meV_per_atom": 0, "magnetic_order": "antiferromagnetic"}, "notes_on_the_results": {"notes": ["In 10²¹ V/m², Vzz comes out as −0.01 (asymmetry 0.00) at Pu. That isn't given as a value, since the f shell may be partly filled, and this calculation can't be relied on for which of its orbitals are filled.", "Among the atoms of O, Vzz lies along 6 different directions.", "By Löwdin's projections, O's p orbital along the axis of Vzz holds 1.58 electrons, and the two across it 1.65 each on average. These counts move charge from anions to cations, so they compare only between sites with like neighbours, and to about 0.03 electron. In our tests an imbalance of under 0.2 electron followed the gradient poorly.", "The gradients are those of the magnetic state, whose order, uneven filling of the orbitals or slight distortion can give a site a gradient or an asymmetry that the structure's symmetry forbids. Where it makes a site's atoms differ, the largest is given. Vzz runs from +0.38 to +0.39 at O. An NQR line leaves out the hyperfine field of that order, which would split it.", "The remaining notes are on the crystal's structure and ground state.", "The ground state's moments on plutonium are the spins alone, without the orbital moments that spin–orbit coupling brings. The real moments on plutonium, and their order, may be quite different, or they may vanish.", "The electrons with a U may settle in several states, and this is the lowest that a search found in this cell."]}, "run_times": {"this_property": ["r²SCAN+U single point with electric field gradients (20 atoms, 108 k-points, spin-polarised): 19 s on 16 vCPUs (AMD EPYC).", "r²SCAN+U single point (20 atoms, 108 k-points, spin-polarised): 25 s on 16 vCPUs (Intel Xeon).", "Together these used 12 vCPU-minutes."]}}